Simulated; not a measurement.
{"formula": "RbAgFeBr5", "space_group": "C2/c", "property": "magnetic ground state among collinear orders", "method": {"name": "r²SCAN+U+rVV10 (U = 2.5 eV on Fe)", "program": "dft", "known_error": "On oxides and halides with a U in our tests, it told rightly whether a magnet has a net moment or is an antiferromagnet in 158 of 184, missed measured ordered moments by 0.3 μB on average, and gave an order to 10 of 11 that really have none. Its competing phases and elements may have used any of our builds. Put on one zero, their energies agreed within 0.13 meV per atom in nine of ten, but about one magnetic run in fifty ended in another state."}, "notes": ["The moments are spins alone, and a site's is that within a sphere whose radius is about 0.4 of its atom's shortest bond.", "A label such as Br2 counts that element's sites, in the structure's order.", "In our tests on five chlorides and bromides, the gap in r²SCAN with a U was up to 1.5 eV too narrow."], "caution": "Some of these results are doubtful; see the notes after them.", "values": {"magnetic_order": "antiferromagnetic", "kind_of_order_is_decided_in_this_method": true, "net_moment_μB_per_formula_unit": 0.0, "site_moments_μB": {"Ag": [0.04, -0.04, 0.0], "Fe": [3.87, -3.87], "Br2": [0.13, -0.13], "Br3": [0.12, -0.12]}, "list_of_orders": [{"order": "the ground state's order (spins opposed in none of the Fe–Fe pairs at 5.61 Å and half at 6.45 Å)", "energy_meV_per_magnetic_atom": -4.9}, {"order": "spins opposed in all of the Fe–Fe pairs at 5.61 Å and none at 6.45 Å", "energy_meV_per_magnetic_atom": -3.0}, {"order": "spins opposed in half of the Fe–Fe pairs at 5.61 Å and none at 6.45 Å", "energy_meV_per_magnetic_atom": -2.5}, {"order": "spins opposed in half of the Fe–Fe pairs at 5.61 Å and half at 6.45 Å", "energy_meV_per_magnetic_atom": -2.1}, {"order": "parallel spins", "energy_meV_per_magnetic_atom": 0}]}, "structure": {"cell": {"a": 9.516, "b": 12.869, "c": 9.19, "beta": 111.29}, "sites": [["Rb", "4e", 0, 0.3466, 0.25], ["Ag", "4a", 0, 0, 0], ["Fe", "4e", 0, 0.6761, 0.25], ["Br", "4e", 0, 0.0849, 0.25], ["Br", "8f", 0.1249, 0.2176, 0.627], ["Br", "8f", 0.1708, 0.4278, 0.9487]], "relaxed_in": "r²SCAN+U+rVV10 (U = 2.5 eV on Fe)", "starting_structure": "a calculated one from the Alexandria database"}, "ground_state": {"method": "r²SCAN+U+rVV10", "program": "dft", "energy_above_hull_meV_per_atom": 39}, "notes_on_the_results": {"notes": ["By their coarse meshes of k-points, the list's energies can be several meV off.", "Spins are parallel out to 5.61 Å, and opposed in half of the Fe–Fe pairs at 6.45 Å and in all at 7.95 Å. The spins form (1 1 −1) layers 1.0 to 5.6 Å apart, two up and two down.", "This is the lowest state found from ten collinear starts. The list's distances and energies, per Fe, are from rougher runs with fewer k-points, on the structure relaxed from parallel spins. With the full k-points, and relaxed only where that promised a gain, this state lies 4.9 meV per Fe below parallel spins. Relaxing this order promised next to no gain, so its structure is the one to which the parallel start relaxed. The list leaves out further states, from −2.1 up."]}}